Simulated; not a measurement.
{"material": "amorphous Zr₉₅Al₅ oxynitride with 18% N", "family": "amorphous high-κ oxides", "design": {"base": "Zr", "second": "Al", "second_percent": 5, "third": null, "third_percent": 0, "fourth": null, "fourth_percent": 0, "nitrogen": 18}, "nominal_atomic_percent": {"Al": 1.78, "N": 11.6, "O": 52.84, "Zr": 33.78}, "method": "One cell of this glass, which learned potentials quenched from the melt and DFT then relaxed. One cell's values scatter about the glass's. Springs kept the hot anions from pairing. So fast a quench leaves more disorder than a real glass has, and the composition may really crystallise or unmix. VASP then calculated the cells in r²SCAN+rVV10 at one k-point, without spin. A cell counts as relaxed if no force is over 0.15 eV/Å. A learned potential proposes how the ions follow a strain or a field, and directions in which it slides are pinned. That can leave one cell's modulus a fifth too high. The moduli are Voigt's averages, an upper bound. Neighbours are counted within 1.32 times the cation's usual distance to its three nearest anions, and their means are over the cations. The mean bond length averages each kind of bond's median. The formation energy is from the elements' crystals and molecules, whose runs had their own cutoff and k-meshes, with no correction. The electrons' responses are plain r²SCAN's. The spectrum is of independent electrons on a finer mesh, with the empty bands raised by HSE06's shift. Tauc's line is fitted where α is 30,000 to 200,000 per cm, and no gap is given where it ends well below the cells' lowest transitions. The index is at 633 nm, from ε∞ in a finite field, with that spectrum's dispersion.", "check_against_measurements": {"summary": "Against measurements on dense films and bulk glasses of oxides and oxynitrides, this method's mean error, and its root-mean-square error in a change, were: density 1% low and 5% (45 cases); Young's modulus 18% low and 21% (29 cases); index 1% high and 3% (34 cases); dielectric constant κ 3% low and 37% (76 cases); Tauc gap 13% low and 23% (31 cases, and 1 with no value). Over amorphous materials of all sorts, they were 1% high and 2% for 50 bond lengths, and 1% high and 13% for 53 coordination numbers. No formation energy or thermal conductivity was compared.", "properties": {"density": {"bar": "met", "least_change_taken_as_resolved": "12%"}, "Young's modulus": {"bar": "missed, with an error in a change of 21% (23% among films), against a bar of 11% and 64% for predicting no change", "least_change_taken_as_resolved": "26%"}, "refractive index": {"bar": "missed, with an error in a change of 4.1% among films, against a bar of 3.5% and 19% for predicting no change", "least_change_taken_as_resolved": "7%"}, "dielectric constant κ": {"bar": "missed, with an error in a change of 37% (45% among films), against a bar of 15% and 90% for predicting no change", "least_change_taken_as_resolved": "57%"}, "Tauc gap": {"bar": "missed, with an error in a change of 23%, against a bar of 9% and 39% for predicting no change", "least_change_taken_as_resolved": "26%"}, "mean bond length": {"bar": "missed, with an error in a change of 2.7% among films, against a bar of 2% and 22% for predicting no change", "least_change_taken_as_resolved": "4%"}, "mean coordination number": {"bar": "missed, with an error in a change of 13% (15% among films), against a bar of 10% and 69% for predicting no change", "least_change_taken_as_resolved": "17%"}}}, "known_limit": "In the comparison with measurements, five of nine films with much La or Zr had a calculated κ of 1.6 to 1.8 times the measured one, though two of LaLuO₃ had a third too little. So a rise in κ that comes from adding either may not be real.", "atoms_in_the_cell": {"Al": 1, "N": 11, "O": 53, "Zr": 34}, "density_g_per_cm3": 5.601, "youngs_modulus_gpa": 132.522, "mean_coordination": 6.486, "mean_bond_length_angstrom": 2.146, "formation_energy_ev_per_atom": -3.275, "static_dielectric_constant": 29.025, "refractive_index": 2.361, "tauc_gap_ev": 3.629, "bulk_modulus_gpa": 132.843, "shear_modulus_gpa": 49.681, "electronic_dielectric_constant": 5.294, "hse06_gap_between_levels_at_gamma_ev": 3.799, "failures": [], "structure_from_the_learned_potential": {"cubic_cell_side_angstrom": 10.709, "positions_angstrom": {"Al": [[8.377, 1.562, 1.656]], "N": [[0.513, 2.264, 6.123], [8.958, 5.888, 5.764], [0.169, 4.838, 3.969], [8.483, 1.732, 6.299], [1.427, 0.016, 8.135], [4.5, 8.238, 2.516], [10.249, 2.608, 8.89], [9.336, 3.108, 0.807], [7.569, 5.643, 2.664], [2.545, 10.303, 5.531], [9.693, 8.579, 0.356]], "O": [[7.536, 4.904, 8.225], [3.127, 2.342, 6.806], [7.107, 8.494, 0.716], [8.806, 10.52, 8.429], [9.845, 8.551, 3.024], [5.392, 0.017, 3.637], [7.335, 2.861, 2.413], [1.311, 8.101, 9.195], [0.268, 4.75, 6.988], [3.316, 8.965, 7.916], [5.05, 4.518, 6.842], [1.961, 5.972, 0.016], [6.266, 7.225, 5.834], [2.337, 6.644, 3.015], [7.321, 7.908, 8.524], [5.655, 1.665, 6.081], [3.982, 0.464, 9.196], [4.002, 8.296, 10.195], [4.432, 5.771, 10.286], [6.714, 4.294, 0.09], [4.035, 8.143, 5.154], [4.494, 0.083, 1.011], [1.555, 3.491, 1.402], [7.129, 2.131, 9.021], [2.716, 4.792, 8.56], [7.355, 3.826, 5.147], [6.373, 10.318, 9.342], [4.789, 6.73, 7.95], [2.463, 10.603, 2.931], [10.536, 10.264, 5.855], [1.777, 8.486, 1.146], [9.652, 5.783, 9.399], [8.116, 0.531, 3.192], [1.402, 0.361, 0.393], [2.68, 2.467, 3.881], [2.793, 4.789, 5.226], [4.654, 3.167, 9.395], [9.961, 6.09, 1.501], [7.599, 9.982, 5.72], [2.242, 6.846, 6.845], [9.318, 2.758, 3.864], [2.033, 2.65, 9.691], [3.889, 4.95, 1.871], [1.096, 8.075, 4.886], [5.155, 5.225, 4.346], [5.252, 2.678, 3.656], [10.328, 7.7, 7.124], [7.288, 8.569, 3.471], [10.671, 0.266, 3.314], [4.538, 2.614, 1.121], [5.422, 9.941, 6.931], [7.086, 0.656, 0.764], [9.595, 0.508, 0.714]], "Zr": [[2.059, 4.598, 3.249], [7.177, 1.951, 4.436], [3.129, 4.041, 10.677], [7.156, 5.76, 4.719], [2.686, 8.719, 3.781], [5.422, 8.676, 8.588], [2.472, 9.86, 9.841], [8.514, 3.635, 9.615], [8.476, 7.508, 1.94], [7.112, 0.715, 7.377], [2.892, 6.779, 8.852], [3.487, 6.999, 1.288], [1.337, 8.928, 6.887], [0.371, 6.244, 5.591], [0.123, 6.926, 10.562], [1.489, 3.321, 7.763], [10.276, 0.914, 7.476], [9.564, 3.566, 5.69], [4.165, 6.269, 5.929], [1.303, 0.988, 4.665], [5.835, 9.555, 1.906], [4.36, 3.285, 5.419], [0.404, 2.167, 0.095], [9.15, 9.919, 4.351], [8.264, 9.946, 10.282], [5.925, 4.251, 1.99], [8.704, 6.647, 7.749], [5.451, 1.438, 10.261], [5.924, 9.046, 5.004], [3.982, 1.278, 2.663], [0.281, 9.804, 1.609], [5.583, 4.829, 8.826], [3.55, 0.367, 7.122], [9.3, 4.34, 2.497]]}}, "structure_relaxed_by_dft": {"cubic_cell_side_angstrom": 10.698, "positions_angstrom": {"Al": [[8.361, 1.532, 1.593]], "N": [[0.48, 2.244, 6.149], [8.946, 5.837, 5.773], [0.179, 4.851, 3.939], [8.421, 1.862, 6.416], [1.35, 10.686, 8.163], [4.509, 8.264, 2.506], [10.248, 2.607, 8.904], [9.324, 3.075, 0.8], [7.568, 5.61, 2.681], [2.547, 10.316, 5.531], [9.677, 8.544, 0.342]], "O": [[7.53, 4.926, 8.227], [3.085, 2.341, 6.782], [7.086, 8.461, 0.728], [8.736, 10.489, 8.376], [9.863, 8.498, 2.992], [5.39, 0.027, 3.638], [7.332, 2.808, 2.402], [1.307, 8.076, 9.153], [0.281, 4.738, 6.979], [3.335, 8.997, 7.895], [5.072, 4.523, 6.838], [1.98, 5.947, 0.017], [6.332, 7.247, 5.87], [2.353, 6.662, 3.001], [7.37, 7.965, 8.613], [5.514, 1.618, 6.161], [3.939, 0.511, 9.158], [3.986, 8.293, 10.174], [4.437, 5.786, 10.279], [6.691, 4.315, 0.111], [4.062, 8.137, 5.156], [4.485, 0.083, 1.012], [1.563, 3.475, 1.432], [7.107, 2.163, 9.052], [2.761, 4.789, 8.533], [7.3, 3.774, 5.081], [6.316, 10.326, 9.337], [4.801, 6.73, 7.946], [2.446, 10.58, 2.934], [10.487, 10.267, 5.84], [1.76, 8.462, 1.104], [9.668, 5.782, 9.373], [8.135, 0.49, 3.093], [1.434, 0.365, 0.418], [2.668, 2.472, 3.883], [2.781, 4.796, 5.234], [4.646, 3.167, 9.394], [9.932, 6.038, 1.471], [7.505, 10.326, 5.49], [2.248, 6.851, 6.839], [9.31, 2.71, 3.89], [2.032, 2.667, 9.689], [3.909, 4.957, 1.873], [1.101, 8.072, 4.885], [5.135, 5.23, 4.356], [5.254, 2.63, 3.677], [10.296, 7.703, 7.093], [7.32, 8.539, 3.495], [10.66, 0.251, 3.299], [4.511, 2.609, 1.133], [5.496, 9.874, 6.921], [7.071, 0.615, 0.734], [9.595, 0.481, 0.658]], "Zr": [[2.066, 4.592, 3.241], [7.176, 1.832, 4.427], [3.139, 4.039, 10.676], [7.146, 5.731, 4.737], [2.701, 8.704, 3.787], [5.423, 8.653, 8.599], [2.46, 9.867, 9.813], [8.534, 3.649, 9.597], [8.465, 7.467, 1.931], [7.081, 0.766, 7.414], [2.892, 6.771, 8.845], [3.508, 7.006, 1.28], [1.339, 8.919, 6.896], [0.371, 6.226, 5.582], [0.146, 6.911, 10.564], [1.49, 3.324, 7.765], [10.253, 0.909, 7.5], [9.514, 3.553, 5.708], [4.153, 6.264, 5.939], [1.281, 1.01, 4.679], [5.863, 9.584, 1.903], [4.371, 3.285, 5.426], [0.421, 2.153, 0.116], [9.17, 9.888, 4.296], [8.237, 9.872, 10.227], [5.935, 4.227, 2.01], [8.688, 6.656, 7.756], [5.414, 1.433, 10.257], [5.944, 9.035, 4.995], [3.953, 1.27, 2.666], [0.275, 9.784, 1.583], [5.581, 4.827, 8.83], [3.648, 0.388, 7.062], [9.292, 4.298, 2.506]]}}, "run_times": ["melt and quench on the learned potential PET-MAD-S 1.6 (with VASP's single points, to correct its pressure), 6 runs (99 to 104 atoms): 9,101 to 13,857 s each on 4 vCPUs (AMD EPYC).", "r²SCAN+rVV10 relaxation in VASP, 6 runs (99 to 104 atoms): 445 to 602 s each on 16 vCPUs (AMD EPYC, Intel Xeon).", "r²SCAN response to a field in VASP, 4 runs (99 to 104 atoms): 1,074 to 2,718 s each on 16 vCPUs (AMD EPYC, Intel Xeon).", "r²SCAN+rVV10 force constants in VASP, 4 runs (99 to 104 atoms): 508 to 904 s each on 16 vCPUs (AMD EPYC).", "r²SCAN+rVV10 elastic constants in VASP, 6 runs (99 to 104 atoms): 858 to 1,562 s each on 16 vCPUs (AMD EPYC, Intel Xeon).", "HSE06 levels in VASP, 4 runs (99 to 104 atoms): 212 to 371 s each on 16 vCPUs (AMD EPYC, Intel Xeon).", "r²SCAN optical spectrum in VASP, 4 runs (99 to 104 atoms): 671 to 795 s each on 16 vCPUs (AMD EPYC, Intel Xeon)."]}